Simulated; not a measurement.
{"formula": "CsLiZnCl4", "space_group": "P2_1/m", "property": "spin–orbit splittings at the band edges", "method": {"name": "r²SCAN with spin–orbit coupling", "program": "dft", "known_error": "In our tests on 11 semiconductors with no atom heavier than tellurium, r²SCAN's split-off energies were typically 5% under the measured ones (in Carrier and Wei, arXiv:cond-mat/0403409), while its gaps are usually too narrow, and its spin splittings have had only one test against measurement (Sakano et al., arXiv:1205.3005)."}, "notes": ["The bands, and so the gap, were made self-consistent with spin–orbit coupling, with no atom moved.", "The crystal has an inversion, which with time reversal keeps every level twofold, so no band's spins are split.", "The remaining notes are on the crystal's structure and ground state.", "The gap of a halide in r²SCAN+rVV10 is typically 25 to 35% too narrow, by our tests."], "structure": {"cell": {"a": 5.893, "b": 7.028, "c": 9.221, "beta": 105.73}, "sites": [["Cs", "2e", 0.2418, 0.25, 0.3947], ["Li", "2e", 0.6241, 0.25, 1.0053], ["Zn", "2e", 0.1247, 0.25, 0.8033], ["Cl", "2e", 0.0254, 0.25, 0.0194], ["Cl", "2e", 0.8254, 0.25, 0.5944], ["Cl", "4f", 0.3807, 0.0041, 0.8014]], "relaxed_in": "r²SCAN+rVV10", "starting_structure": "a calculated one from the Alexandria database"}, "values": {"r²SCAN_gap_without_the_coupling_eV": 5.07, "r²SCAN_gap_with_the_coupling_eV": 5.07, "valence_top_at": "Γ", "conduction_bottom_at": "Γ", "valence_spin_splitting_meV": 0, "valence_spin_splitting_coefficient_α_eV_Å": 0, "conduction_spin_splitting_meV": 0, "conduction_spin_splitting_coefficient_α_eV_Å": 0}, "ground_state": {"method": "r²SCAN+rVV10", "program": "dft", "energy_above_hull_meV_per_atom": 29, "magnetic_order": "none"}, "notes_on_the_results": {"notes": ["Without the coupling, neither edge is a threefold level that lies clear of the other bands, so no split-off energy is given."]}, "run_times": {"this_property": ["r²SCAN single point (14 atoms, 24 k-points): 9 s on 4 vCPUs (Intel Xeon).", "r²SCAN single point (14 atoms, 112 k-points): 8 s on 16 vCPUs (Intel Xeon).", "r²SCAN single point with band energies (14 atoms, 24 k-points, bands at 76 k-points): 11 s on 16 vCPUs (Intel Xeon).", "r²SCAN single point with band energies (14 atoms, 24 k-points, bands at 21 k-points): 17 s on 4 vCPUs (Intel Xeon).", "r²SCAN+SOC single point with band energies (14 atoms, 24 k-points, with a search for the band edges over many further k-points): 18 s on 16 vCPUs (Intel Xeon).", "Together these used 12 vCPU-minutes."]}}